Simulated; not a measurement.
{"formula": "HfZr2Bi3", "space_group": "Cmcm", "property": "Bader charges", "method": {"name": "r²SCAN+rVV10, with Bader's analysis of the density", "program": "our DFT code", "known_error": "In our tests on over 100 crystals, our DFT code's and VASP's mean charges of an element differed by 0.01 e in the median, and by about 0.3 e at most, in perchlorates, where our DFT code's match a calculation with all the electrons."}, "notes": ["Sites are numbered by element in the order of the structure's list, and are given only where an element's atoms differ by 0.05 e or more.", "A Bader charge is not an oxidation state: in a salt it's usually smaller, and in an alloy it also counts how the atoms share the space.", "Our own script averages the atoms' charges, and gives any maximum of the density on a bond between two like atoms of a non-metal or metalloid to those atoms.", "Electrons between the atoms, as in an electride, count as an atom's unless the density has a maximum there.", "The values leave out spin–orbit coupling."], "structure": {"cell": {"a": 3.835, "b": 10.784, "c": 14.367}, "sites": [["Hf", "4c", 0, 0.1067, 0.25], ["Zr", "8f", 0, 0.4282, 0.1095], ["Bi", "4c", 0, 0.8209, 0.25], ["Bi", "8f", 0, 0.1416, 0.0507]], "relaxed_in": "r²SCAN+rVV10", "starting_structure": "a calculated one, made by putting other elements into a structure from the Materials Project or the Crystallography Open Database and relaxing it with the learned potential PET-OMat"}, "values": {"mean_charges_e": {"Hf": 1.0, "Zr": 1.19, "Bi": -1.12}, "charges_of_unlike_sites_e": {"Bi1": -1.36, "Bi2": -1.01}, "mean_basin_volumes_Å3": {"Hf": 19.4, "Zr": 17.6, "Bi": 31.3}}, "ground_state": {"method": "r²SCAN+rVV10", "program": "our DFT code", "energy_above_hull_meV_per_atom": 0, "magnetic_order": "none"}, "run_times": {"this_property": ["Our DFT code, r²SCAN+rVV10 single point with Bader charges (12 atoms, 300 k-points): 24 s on 16 vCPUs (AMD EPYC)."]}}